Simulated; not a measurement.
{"formula": "LaRuAsN", "space_group": "P4/nmm", "property": "Mössbauer parameters", "of": {"nucleus": "99Ru"}, "method": {"name": "r²SCAN", "program": "dft", "known_error": "In our tests its isomer shifts missed 11 measured ones by 0.06 mm/s on average, of a range of 1.9."}, "notes": ["The parameters are for atoms at rest. Velocities are for the γ ray of 89.4 keV. The coupling is eQVzz, for the excited level's tabulated quadrupole moment Q of +231 mb (Stone, IAEA, INDC(NDS)-0833, 2021).", "The isomer shift is against Ru metal, from the density at the nucleus by a straight line that is fitted to the measured shifts of 11 sites. Four of those are complex ions, which we calculated in salts of our own choice. We haven't compared this nucleus's calculated couplings with measured ones."], "values": {"sites": {"Ru": {"isomer_shift_mm_per_s": -0.53, "quadrupole_coupling_mm_per_s": 0.28, "Vzz_1e21_V_per_m2": 3.61, "asymmetry": 0, "Vzz_axis": "along c"}}}, "structure": {"origin_choice": 2, "cell": {"a": 4.08, "c": 8.311}, "sites": [["La", "2c", 0.25, 0.25, 0.3395], ["Ru", "2a", 0.75, 0.25, 0], ["As", "2c", 0.25, 0.25, 0.8501], ["N", "2c", 0.25, 0.25, 0.624]], "relaxed_in": "r²SCAN", "starting_structure": "a guess, made by putting other elements into another crystal's structure, and relaxing or resizing it with learned potentials"}, "ground_state": {"method": "r²SCAN", "program": "dft", "energy_above_hull_meV_per_atom": 0, "magnetic_order": "none"}, "notes_on_the_results": {"notes": ["By Löwdin's projections, Ru's d orbitals hold 7.57 electrons, and dxy + dx²−y² − (dxz + dyz)/2 − dz² is −0.13, with z along the axis of Vzz. These counts move charge from anions to cations, so they compare only between sites with like neighbours, and to about 0.03 electron. A positive imbalance makes Vzz more positive, but uneven p orbitals, which aren't counted, often outweigh it."]}, "run_times": {"this_property": ["r²SCAN single point with electric field gradients (8 atoms, 2,744 k-points): 14 s on 16 vCPUs (AMD EPYC).", "r²SCAN single point with electric field gradients (8 atoms, 1,280 k-points): 25 s on 4 vCPUs (AMD EPYC).", "r²SCAN single point (8 atoms, 576 k-points): 23 s on 4 vCPUs (AMD EPYC).", "Together these used 6.9 vCPU-minutes."]}}